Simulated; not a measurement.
{"fragment": "HCOO", "formula": "CHO2", "covered_by": "(Cp)*, 3 in the cell, or 1.8 a nm²", "abbreviations": {"Cp": "cyclopentadienyl, C5H5"}, "face": "Ru(10-15)", "about": "Part of a network of reactions for the thermal atomic layer deposition of Ru on itself. The slab was cut from the crystal at rev-vdW-DF2's lattice (a = 2.711, c = 4.276 Å), and is 7.2 Å thick, with its lowest 50% of atoms held. It has narrow (0001) terraces, between steps of both close-packed sorts. In rev-vdW-DF2's tests of this slab with Cl, CO and an adatom, a finer k-mesh than the energies' moved an energy of adsorption by up to 0.01 eV (0.6%), a wider cell (where the site was the same) by 0.01 eV (0.6%), and more held layers by 0.13 eV (7.0%), where the percentages are of those energies' mean size.", "method": "Plane-wave PAW DFT in our DFT code. rev-vdW-DF2 made the structures and vibrations, from starts that learned potentials proposed, and r²SCAN+rVV10, optB88-vdW and RPBE are single points on those structures. optB88-vdW is close kin to rev-vdW-DF2, so their agreement shows little. RPBE has no dispersion, so it binds large fragments too weakly, to the slab and to each other. A star marks what is adsorbed. Energies are electronic, with no zero-point energy unless they say so. PET-MAD ran with D3 dispersion. The slab is Ru100, with its lowest 50 atoms held, in a cell of 1.69 nm² by 25 Å, with a dipole correction. Its k-mesh is 2×2 shifted for structures and 2×2 shifted for energies, which are extrapolated from a Gaussian smearing of 0.2 eV. Each energy had a search for lower electronic states. rev-vdW-DF2's also tested for a magnet, and the other methods have spin only where it found one. In a bond or a structure the slab's atoms are marked (s) and the layer's (l), and z is from the slab's highest atom under the layer alone. Atoms count as bonded within 1.22 times the sum of their covalent radii plus 0.1 Å, and hollows of different stacking aren't told apart. Wavenumbers are with the slab held still, so by the reduced mass the stretch of a bond to one of its atoms is too low, by up to about half where that atom is much the lighter. The layer is held still too, so the stretch of a heavy atom's bond to one of its light atoms can be several times too low. The layer's copies are spectators, and whatever the equation names is added to them. Every structure has that same count, which stay whole on the slab but are arranged anew, and its energy is taken against the layer alone, as its own search arranged it, which needn't be the lowest way. What is added can squeeze the spectators into the rest of a small cell, which can cost more than on a wide face at this coverage. Only a metal atom that is added, bare or in a complex, may bond to spectators, and not if one of its ligands is their like. Any other bond to one counts as another species, and so as another step. Whether such a layer would form, or last at a process's temperature, isn't tested here.", "the_layer_alone_in_rev-vdW-DF2": {"copies_by_their_bonds": {"C to 1 Ru (×4); C to 2 Ru": 2, "C to 1 Ru (×5)": 1}}, "known_errors": ["Against 9 binding energies of H, O and small molecules on Ru, Rh and Ir, derived from measurements, the mean absolute error was 0.33 eV (29% of the mean size) in rev-vdW-DF2, 0.49 (43%) in r²SCAN+rVV10, 0.33 (29%) in optB88-vdW and 0.29 (25%) in RPBE. In rev-vdW-DF2, all of them were too strong. RPBE's error is mostly that of NH₃ and two alkanes, which it binds too weakly or not at all. In rev-vdW-DF2, 7 differences between them of over 0.2 eV (0.61 on average) were 25% off, and 100% had the right sign. So rev-vdW-DF2 missed our pass mark (0.2 eV and 25%, with differences under 50% off and 85% right in sign). Trends between faces are barely tested. No measured case had a halogen, a precursor or a large ligand, or was on Mo or a compound.", "That check is of clean faces. Among spectators only two values were checked, water's binding among O on Ru and CO's barrier to burning among O on Rh (with 0.44 of a layer, against the measured 0.5), and the mean absolute error was 0.18 eV (20% of the mean size) in rev-vdW-DF2, 0.33 (37%) in r²SCAN+rVV10, 0.18 (21%) in optB88-vdW and 0.27 (30%) in RPBE. These are too few for a pass.", "A lower arrangement may exist. A fragment that is no step's reactant has seldom had such a start.", "Of 161 random states and tops on covered faces, a search twice as long from another seed found one lower by over 0.1 eV for 29 (18%), by 1.12 eV at most, and only a higher one for 25. It found one for 1 of the 2 that had none.", "In 14 random cases with no spin in the narrower cells, VASP's r²SCAN+rVV10 gave the saddles' heights over their two ends within 0.008 eV of this program's on average (1.0% of their mean size), and 0.04 eV at worst."], "search": "The learned potential PET-MAD relaxed 66 starts, and then 32 changes to the lowest. Some were set aside, as it bonded to a spectator (2 starts). Another learned potential relaxed the lowest again. DFT relaxed 4 of the proposed structures.", "reaction": "2 H2O(g) + CH4(g) → HCOO* + 3.5 H2(g)", "its_energy_eV": {"covered": {"rev-vdW-DF2": -0.11, "r²SCAN+rVV10": -0.06, "optB88-vdW": -0.25, "RPBE": 0.78, "range": "1.03 eV, 343% of their mean size (0.19 eV without RPBE)", "signs": "differ, but only by RPBE's"}, "clean": {"rev-vdW-DF2": 0.05, "r²SCAN+rVV10": 0.09, "optB88-vdW": -0.08, "RPBE": 0.8}}, "rise_from_the_clean_face_eV": {"rev-vdW-DF2": -0.16, "r²SCAN+rVV10": -0.16, "optB88-vdW": -0.17, "RPBE": -0.02, "range": "0.15 eV, 118% of their mean size (0.01 eV without RPBE)", "signs": "too near zero to tell"}, "in_rev-vdW-DF2": {"bonded": "O to 1 Ru (×2)", "bonded_on_the_clean_face": "O to 1 Ru (×2)", "bonds_to_the_slab_Å": {"O1–Ru(s)": [2.09], "O4–Ru(s)": [2.09]}, "own_bonds_Å": {"O1–C2": 1.27, "C2–H3": 1.11, "C2–O4": 1.27}, "bader_charge_e": -0.64, "bader_charges_e": {"O1": -1.13, "C2": 1.56, "H3": 0.06, "O4": -1.13}, "work_function_eV": {"the_layer_alone": 3.99, "with_it": 3.9}, "wavenumbers_cm-1": "56 119 131 297 315 342 734 947 1285 1326 1484 2938", "to_the_nearest_spectators_Å": ["O1–H(l) 2.59", "O1–H(l) 2.82", "C2–H(l) 3.44"], "structure_Å": "O1 0.00 0.00 1.88; C2 0.41 -1.07 2.43; H3 0.15 -1.21 3.50; O4 1.07 -2.00 1.88; Ru(s) 0.37 0.44 -0.12; Ru(s) 1.66 -1.92 -0.12; H(l) -1.76 1.87 2.24; H(l) -2.63 -0.97 1.60; H(l) -1.93 -3.48 1.66"}, "notes": ["Some of the clean face's values are from a cell of another width."], "run_times": ["a search for a fragment's layers with the learned potential PET-MAD (200 atoms): 5,025 s on 16 vCPUs (AMD EPYC).", "anneals by molecular dynamics, and relaxations with a learned potential, and not DFT (130 atoms): 131 s on one shared H100.", "relaxations with a learned potential, and not DFT, 2 runs (130 to 134 atoms): 1 to 2 s each on one shared H100.", "rev-vdW-DF2 relaxation of a slab in our DFT code, 8 runs (130 to 134 atoms): 438 to 1,435 s each on 16 vCPUs (AMD EPYC).", "rev-vdW-DF2 single point on a slab in our DFT code, with a search for lower electronic states, 3 runs (130 to 134 atoms): 138 to 840 s each on 16 vCPUs (AMD EPYC, Intel Xeon).", "a search for a fragment's poses with the learned potential PET-MAD (104 atoms): 633 s on 16 vCPUs (Intel Xeon).", "a search for a fragment's poses among spectators with the learned potential PET-MAD (134 atoms): 648 s on 16 vCPUs (Intel Xeon).", "r²SCAN+rVV10 single point on a slab in our DFT code, with a search for lower electronic states, 2 runs (130 to 134 atoms): 363 to 518 s each on 16 vCPUs (AMD EPYC, Intel Xeon).", "optB88-vdW single point on a slab in our DFT code, with a search for lower electronic states, 2 runs (130 to 134 atoms): 82 to 110 s each on 16 vCPUs (AMD EPYC, Intel Xeon).", "RPBE single point on a slab in our DFT code, with a search for lower electronic states, 2 runs (130 to 134 atoms): 56 to 96 s each on 16 vCPUs (AMD EPYC).", "rev-vdW-DF2 force constants of an adsorbate by finite differences in our DFT code (134 atoms): 800 s on 16 vCPUs (AMD EPYC)."]}